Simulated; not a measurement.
{"formula": "Co2CuSi2", "space_group": "P4/mbm", "property": "plasma frequency and Fermi velocity", "method": {"name": "r²SCAN", "program": "The DFT code and BoltzTraP2 26.3.1", "known_error": "In our tests on 28 metals, its plasma frequencies missed the measured ones by 13% in the median and were mostly too high, most of all in the magnets Fe and FeSn, at 1.7 and 2.6 times the measured."}, "notes": ["BoltzTraP2 interpolated the bands from 304 irreducible k-points. The sums over the Fermi surface are at 300 K, without spin–orbit coupling. The plasma frequency is Drude's, unscreened. All electrons are taken to have one mean free path λ, which isn't calculated. Correlations that make electrons heavier are left out.", "These are the figures of the magnetic order that is given, and can change much with that order.", "The remaining notes are on the crystal's structure and ground state.", "r²SCAN puts the magnetic metals Cr, Fe and Co too low in energy beside many of their compounds, so one that has been made can seem unstable, most of all where that element is among its competing phases."], "caution": "The crystal's structure or ground state is in some doubt; see the notes after the results.", "structure": {"cell": {"a": 6.545, "c": 2.574}, "sites": [["Co", "4g", 0.1464, 0.6464, 0], ["Cu", "2b", 0, 0, 0.5], ["Si", "4h", 0.3518, 0.8518, 0.5]], "relaxed_in": "r²SCAN", "starting_structure": "a calculated one from the Alexandria database"}, "values": {"plasma_frequency_eV": 3.49, "rms_fermi_velocity_1e5_m_per_s": 4.68, "resistivity_times_mean_free_path_1e-16_ohm_m2": 20.0, "lowest_plasma_frequency_eV": 3.34, "highest_plasma_frequency_eV": 3.77, "resistivity_times_mean_free_path_along_best_axis_1e-16_ohm_m2": 16.5, "resistivity_times_mean_free_path_along_worst_axis_1e-16_ohm_m2": 22.4}, "ground_state": {"method": "r²SCAN", "program": "dft", "energy_above_hull_meV_per_atom": 91, "magnetic_order": "antiferromagnetic", "kind_of_order_is_decided_in_this_method": false}, "notes_on_the_results": {"notes": ["The plasma frequency is 3.34 eV in the ab plane and 3.77 along c, with a root mean square of 3.49. On their own k-mesh, these sums have 0.23 states per eV and atom at the Fermi level.", "The resistivity times λ is 22.4 × 10⁻¹⁶ Ω m² in the ab plane and 16.5 along c, with a harmonic mean of 20.0.", "The remaining notes are on the crystal's structure and ground state.", "The magnetic order is undecided, since the lowest states are too close to rank with confidence. DFT often gives a metal weak moments that the real one lacks, so this one's may not be real."]}, "run_times": {"this_property": ["r²SCAN single point with band energies, 3 runs (10 atoms, 792 k-points, spin-polarised): from 17 s (bands at 117 k-points) to 24 s (bands at 320 k-points) on 16 vCPUs (AMD EPYC), summing to 64 s.", "BoltzTraP2, band interpolation and Boltzmann transport, 2 runs (10 atoms, 10 bands): 5 s (117 irreducible k-points) and 6 s (304 irreducible k-points) on 4 vCPUs (AMD EPYC).", "Together these used 18 vCPU-minutes."]}}